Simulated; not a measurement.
{"formula": "SrCa2Ga2", "space_group": "C2/m", "property": "orbital make-up of the electronic states", "method": {"name": "r²SCAN, with Löwdin's projections of the states", "program": "our DFT code", "known_error": "In our tests on 61 crystals, our DFT code and VASP agreed within 0.05 eV on a centre and 1 point on a share nine times in ten, but another choice of orbitals often changes a share by 10 to 60% of itself, and typically moves a centre by 0.1 eV, or by 0.3 for an early metal's d and 0.7 for a metal's p."}, "notes": ["Our DFT code projects the states on free atoms' orbitals, made orthogonal by Löwdin's method, and our own script averages over energy, so counts and shares are approximate."], "caution": "Some of these results are doubtful; see the notes after them.", "values": {"filled_shells": null, "shares_at_the_fermi_level_percent": null}, "structure": {"cell": {"a": 12.057, "b": 4.423, "c": 6.121, "beta": 100.63}, "sites": [["Sr", "2a", 0, 0, 0], ["Ca", "4i", 0.3429, 0, 0.4053], ["Ga", "4i", 0.2724, 0, 0.8918]], "relaxed_in": "r²SCAN", "starting_structure": "a calculated one from the Alexandria database"}, "ground_state": {"method": "r²SCAN", "program": "our DFT code", "energy_above_hull_meV_per_atom": 68, "magnetic_order": "ferromagnetic", "kind_of_order_is_decided_in_this_method": false}, "notes_on_the_results": {"notes": ["A run for this analysis departs from the ground state's: a moment differs by 0.25 μB. So one of the two isn't converged, or they are in different states. For that reason its figures, which follow, don't count as the crystal's values. Filled states per atom, of the shells that this analysis covers, with their centre, and in brackets their mean energies around the 10% and the 90% mark: Ga 4s, 1.4 electrons at −5.95 eV (−7.82 to −2.76); Ga 4p, 3.1 electrons at −1.57 eV (−4.83 to −0.33). Energies are from the Fermi level, and states are counted down to −17 eV. A shell may have gaps between its marks, and a little weight in a distant band can pull either one far out.", "A run for this analysis departs from the ground state's: a moment differs by 0.25 μB. So one of the two isn't converged, or they are in different states. For that reason its figures, which follow, don't count as the crystal's values. States at the Fermi level, per eV and per atom of each element: Sr 4d 0.576, Ca 3d 0.390, Ga 4s 0.033 and Ga 4p 0.465. So the states there are 21% Sr 4d, 28% Ca 3d, 2% Ga 4s, 33% Ga 4p and 16% in other orbitals. The d shells of Sr and Ca are wide enough to take in part of their neighbours' states, so their shares can be too high. All the states, of both spins, per eV and atom: 0.560 at the Fermi level. Below it they average 0.606 over 0.3 eV and 0.670 over 1.5 eV, and above it 0.678 and 0.801. Within 1.5 eV of the Fermi level, and averaged over about 0.1 eV, that density is highest (1.30) at +1.05 eV. It is lowest (0.45) at +0.45 eV.", "The remaining notes are on the crystal's structure and ground state.", "The magnetic order is undecided, since no order with opposed spins was tried. DFT often gives a metal weak moments that the real one lacks, so this one's may not be real."]}, "run_times": {"this_property": ["Our DFT code, r²SCAN single point with density of states, 4 runs (5 atoms, 2,816-point k-mesh for the density of states, spin-polarised): from 71 s (486 k-points) to 2.7 min (1,521 k-points) on 16 vCPUs (AMD EPYC), summing to 7.5 min.", "Of these, the runs added for the analysis of the shells (methods run: r²SCAN) used 62 vCPU-minutes.", "Of these, the runs added for the analysis of the Fermi level (methods run: r²SCAN) used 58 vCPU-minutes.", "A calculation may also rest on runs that weren't added for it."]}}